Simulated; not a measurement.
{"formula": "Zr3O3N2", "space_group": "Cm", "property": "point defect", "of": {"defect": "O vacancy", "site": ["O", "2a", 0.9018, 0, 0.5503]}, "method": {"name": "r²SCAN supercell at one k-point, searched from several starting structures in PBEsol, relaxed in VASP, given its energies by single points in our DFT code, corrected for its size, and set against HSE06's band edges", "program": "VASP 6.6.1 for the supercells' structures, with our DFT code for their energies, our DFT code for the band edges and the permittivity, and pydefect 0.10.1 for the correction", "known_error": "Seven anion vacancies' levels were 0.6 eV from measured ones on average; formation energies were 0.5 eV off for Schottky and Frenkel pairs, nearly all in halides, and a like calculation of neutral oxygen vacancies was 0.8 eV off. All those tests but the oxygen vacancies' had VASP's energies for the supercells, and not our DFT code's. The cells weren't relaxed again in our DFT code, which would usually change the energies only slightly. A capture's relaxation and emission peak are more sensitive to that."}, "notes": ["The remaining notes are on the crystal's structure and ground state.", "The gap in r²SCAN is typically 20 to 30% too narrow, by our tests."], "caution": "Some of these results are doubtful; see the notes after them.", "values": {"host_band_gap_eV": 3.88, "stable_charges": [2, 1, 0], "further_charges_may_be_stable": true, "transition_levels": [{"charges": "+2/+1", "above_valence_band_eV": 2.21, "below_conduction_band_eV": 1.67}, {"charges": "+1/0", "above_valence_band_eV": 2.91, "below_conduction_band_eV": 0.97}], "formation_energy_with_fermi_level_at_valence_band_top_eV": {"+2": -2.75, "+1": -0.55, "0": 2.36}, "formation_energy_with_fermi_level_in_mid_gap_eV": 1.13, "growth_for_these_energies": {"favours_the_defect": "most", "chemical_potentials_from_elements_at_0_K_eV": {"O": -4.21}, "in_equilibrium_with": ["solid Zr₂ON₂ from the Materials Project", "solid ZrN from our own calculations"]}, "opposite_growth": {"chemical_potentials_from_elements_at_0_K_eV": {"O": -4.16}, "in_equilibrium_with": ["N₂ gas at 1000 K and 1 bar", "solid ZrO₂ from the Materials Project", "solid Zr₂ON₂ from the Materials Project"], "adds_to_formation_energy_eV": 0.05}, "unpaired_electrons": {"+2": 0, "+1": 1, "0": 0}, "capture_of_a_carrier": {"charge_before": 1, "captures": "hole", "zero_phonon_line_eV": 2.21, "relaxation_energy_eV": null, "mean_phonon_energy_meV": null, "huang_rhys_factor": null, "classical_barrier_to_nonradiative_capture_eV": null, "emission_peak_if_radiative_eV": null, "emission_width_at_300_K_eV": null}}, "structure": {"cell": {"a": 10.599, "b": 4.053, "c": 10.655, "beta": 90.39}, "sites": [["Zr", "2a", 0, 0, 0], ["Zr", "2a", 0.0025, 0, 0.3707], ["Zr", "2a", 0.0473, 0, 0.6823], ["Zr", "2a", 0.665, 0, 0.1903], ["Zr", "2a", 0.7147, 0, 0.4939], ["Zr", "2a", 0.7173, 0, 0.8711], ["O", "2a", 0.5504, 0, 0.0058], ["O", "2a", 0.6104, 0, 0.6866], ["O", "2a", 0.8093, 0, 0.046], ["O", "2a", 0.8124, 0, 0.3187], ["O", "2a", 0.8975, 0, 0.8155], ["O", "2a", 0.9018, 0, 0.5503], ["N", "2a", 0.0934, 0, 0.1785], ["N", "2a", 0.1531, 0, 0.8607], ["N", "2a", 0.1578, 0, 0.516], ["N", "2a", 0.5596, 0, 0.3595]], "relaxed_in": "r²SCAN", "starting_structure": "a calculated one from the Materials Project"}, "ground_state": {"method": "r²SCAN", "program": "our DFT code", "energy_above_hull_meV_per_atom": 3, "magnetic_order": "none"}, "notes_on_the_results": {"notes": ["Charges from +2 to 0 were calculated, in a supercell of 80 atoms whose images lie 10.6 Å apart. There, at one mean-value k-point, away from Γ, VASP relaxed eight defect structures with PBEsol, and then, with r²SCAN, the best at each charge that the defect held. A relaxation stops, often at its first step in the second functional, once it is predicted to gain under 4 meV more in the first or 8 meV in the second, and that gain is counted. One that runs out of steps may have up to 50 meV left. The size correction (after Kumagai and Oba) uses a static permittivity of 13 to 25 by axis. Of three sites it is on the one that is lowest at a charge of +2, by 0.57 and 1.14 eV in PBEsol. Its other charges were started only there, and on another site its levels may differ. Of the six sites that O has, only three were calculated.", "Aligned by the mean electrostatic potential, HSE06's valence-band top lies 0.50 eV below r²SCAN's, and its conduction-band bottom 0.30 eV above r²SCAN's, whose gap is 3.08 eV with the supercell's settings. Unless it is said below, a deep level stays put while those edges move, so its depth changes by that edge's shift.", "The formation energies and levels are from single points in our DFT code with r²SCAN, at the same k-point, on the structures that VASP relaxed: the perfect cell's and the defect's at charges of +2, +1 and 0. The elements' energies are our DFT code's too, as the chemical potentials are. The structures, the spins, the orbitals that decide which states count and the relaxation that follows a capture are VASP's. So are r²SCAN's own gap and band edges above.", "At a charge of +2, its 3 nearest Zr (at first 2.07 to 2.20 Å away) move about 0.25 Å outwards. At a charge of +1, with one unpaired electron and 66% of the atoms' spin on three Zr, its 3 nearest Zr (at first 2.07 to 2.20 Å away) move about 0.1 Å outwards. At a charge of 0, its 3 nearest Zr (at first 2.07 to 2.20 Å away) move by under 0.05 Å on average.", "These energies put the crystal 3 meV per atom above its competing phases of other formulas, which is within the functional's error, so it is taken as level with them, which narrows the chemical potentials' range or fixes them.", "At a charge of +1 the defect can capture a hole from the valence-band top, which frees 2.21 eV. The energy that the atoms then give to phonons is too sensitive to the small forces that were left on the initial structure, so it isn't given, and nor is what follows from it. Any error in HSE06's gap passes into these energies.", "No run was made at a negative charge, since the search stops where PBEsol shows no level of the defect's own for more electrons, so such a state isn't ruled out.", "N₂ and O₂ are taken as no richer than at 1000 K and 1 bar, and all else is at 0 K. With the Fermi level less than 1.38 eV above the valence-band top its energy is below zero, so it would form until it had pushed the Fermi level back.", "HSE06 often makes so wide a gap too narrow, by a few tenths of an eV or, in the widest, by over 2 eV, so levels may lie further from one edge or both than is given, and one just inside the true gap may be missed. The edges' error also passes into the formation energies of charged states, and of those with a shallow or localised carrier."]}, "run_times": {"this_property": ["Our DFT code, r²SCAN single point (16 atoms, 48 k-points): 8 s on 4 vCPUs (AMD EPYC).", "Our DFT code, HSE06 single point with band energies (16 atoms, 24 k-points, bands at 4 k-points): 72 s on 16 vCPUs (AMD EPYC).", "Our DFT code, r²SCAN single point with band energies (16 atoms, 98 k-points, bands at 4 k-points): 15 s on 4 vCPUs (AMD EPYC).", "Our DFT code, r²SCAN DFPT Γ-point phonons, permittivity and Born charges with their ground state (16 atoms, 48 k-points, further k-points of its own for the field's response): 48 s on 16 vCPUs (AMD EPYC).", "pydefect, finite-size charge corrections, 10 runs: 2 to 3 s each on 4 vCPUs, summing to 23 s.", "Our DFT code, r²SCAN single point, 4 runs (1 k-point): from 15 s (80 atoms) to 2.0 min (79 atoms, spin-polarised, charged cell) on 4 vCPUs (Intel Xeon), summing to 3.9 min.", "Its runs, timed or not, include those on the perfect crystal, and any on an element, but not those behind its hull of competing phases."]}}